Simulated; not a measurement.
{"formula": "ZrSnS3", "space_group": "Pnma", "property": "lattice thermal conductivity", "of": {"temperature_K": 300}, "method": {"name": "the phonons' Boltzmann equation with three-phonon, four-phonon and isotope scattering, and wave-like tunnelling between branches, on forces from r²SCAN+rVV10", "program": "The DFT code, phono3py 4.13 and FourPhonon 1.3, with our own scripts for the force constants", "known_error": "In our test of r²SCAN+rVV10 near 300 K on 14 crystals of layers or chains, and none of molecules, it was typically a factor of 1.4 from the measured value, and mostly too high."}, "notes": ["The conductivity is a mean over directions, for the perfect lattice as it is at 0 K, whether or not that survives to this temperature.", "The force constants were fitted to the forces in 70 randomly displaced supercells, with Born charges found by perturbation theory with r²SCAN.", "The strongest bonds set the cubic forces' share, which says little of a loosely held atom.", "The carriers' medians are weighted by the heat that each mode carries, and that of the free path needn't be the product of the other two. These medians follow whichever modes still carry the heat, so more scattering can raise them.", "Branches are counted from the lowest at each wavevector.", "The phonons' mesh has 225 wavevectors, and a listed mode's share of the heat is that of all its equivalent wavevectors together. The modes nearest Γ also stand for the longer waves that the mesh misses, so their shares, and those of the lowest frequencies, depend on the mesh.", "Tunnelling between branches is in the conductivity, and is left out of the shares of the heat and of the medians.", "The grains' walls are taken to scatter every phonon.", "An element's sites are numbered in the order in which the structure lists them.", "Wavevectors q are in the reciprocal axes of the conventional cell.", "The values leave out spin–orbit coupling.", "The remaining notes are on the crystal's structure and ground state.", "The gap in r²SCAN+rVV10 is typically 20 to 30% too narrow, by our tests."], "caution": "Some of these results are doubtful; see the notes after them.", "values": {"conductivity_W_per_m_K": 1.8, "conductivity_by_axis_W_per_m_K": null, "isotopically_pure_conductivity_W_per_m_K": 1.8, "conductivity_in_100_nm_grains_W_per_m_K": 1.3, "frequency_below_which_heat_is_carried_in_100_nm_grains_cm-1": {"50%": 65, "90%": 153}, "percent_of_heat_by_the_lowest_three_branches_in_100_nm_grains": 30, "lattice_thermal_diffusivity_mm2_per_s": 1.1, "isochoric_heat_capacity_MJ_per_m3_K": 1.59, "heat_carriers": {"median_free_path_nm": 14, "median_speed_km_per_s": 1.8, "median_lifetime_ps": 7.6, "percent_of_heat_capacity_that_carries_half_the_heat": 1.3}, "frequency_below_which_heat_is_carried_cm-1": {"50%": 44, "90%": 135}, "percent_of_heat_by_frequency_cm-1": {"0 to 20": 22, "20 to 40": 27, "40 to 60": 11, "60 to 80": 9, "80 to 100": 9, "100 to 120": 10, "120 to 140": 5, "140 to 160": 2, "160 to 180": 1, "180 to 200": 0, "over 200": 5}, "percent_of_heat_by_branch": {"1": 18, "2": 17, "3": 11, "4": 1, "5": 4, "6": 3, "7 to 60": 46}, "modes_that_carry_the_most_heat": [{"branch": 3, "at": "q = (0, 1/15, 0)", "equivalent_wavevectors": 2, "frequency_cm-1": 30, "speed_km_per_s": 4.7, "lifetime_ps": 44, "percent_of_heat": 6.3}, {"branch": 1, "at": "q = (0, 0, 1/3)", "equivalent_wavevectors": 2, "frequency_cm-1": 15, "speed_km_per_s": 1.8, "lifetime_ps": 100, "percent_of_heat": 3.4}, {"branch": 2, "at": "q = (0, 1/15, 0)", "equivalent_wavevectors": 2, "frequency_cm-1": 15, "speed_km_per_s": 2.5, "lifetime_ps": 81, "percent_of_heat": 3.4}, {"branch": 2, "at": "q = (1/5, 1/15, 0)", "equivalent_wavevectors": 4, "frequency_cm-1": 19, "speed_km_per_s": 1.8, "lifetime_ps": 63, "percent_of_heat": 2.9}, {"branch": 1, "at": "q = (0, 1/15, 0)", "equivalent_wavevectors": 2, "frequency_cm-1": 12, "speed_km_per_s": 1.9, "lifetime_ps": 100, "percent_of_heat": 2.6}, {"branch": 3, "at": "q = (1/5, 0, 0)", "equivalent_wavevectors": 2, "frequency_cm-1": 22, "speed_km_per_s": 2.7, "lifetime_ps": 40, "percent_of_heat": 2.5}, {"branch": 2, "at": "q = (1/5, 0, 0)", "equivalent_wavevectors": 2, "frequency_cm-1": 18, "speed_km_per_s": 2.4, "lifetime_ps": 47, "percent_of_heat": 2.3}, {"branch": 2, "at": "q = (0, 0, 1/3)", "equivalent_wavevectors": 2, "frequency_cm-1": 17, "speed_km_per_s": 1.9, "lifetime_ps": 60, "percent_of_heat": 2.3}], "heat_capacity_weighted_anharmonic_linewidth_percent_of_frequency": 3.1, "cubic_forces_at_classical_thermal_displacements_percent_of_harmonic": 18, "four_phonon_percent_of_heat_carrying_phonons_scattering": 13, "tunnelling_percent_of_conductivity": 8}, "structure": {"cell": {"a": 9.303, "b": 3.728, "c": 13.83}, "sites": [["Zr", "4c", 0.1622, 0.25, 0.0484], ["Sn", "4c", 0.0445, 0.25, 0.6715], ["S", "4c", 0.0113, 0.25, 0.8921], ["S", "4c", 0.1702, 0.25, 0.4928], ["S", "4c", 0.2719, 0.25, 0.2167]], "relaxed_in": "r²SCAN+rVV10", "starting_structure": "a measured one from the Crystallography Open Database"}, "ground_state": {"method": "r²SCAN+rVV10", "program": "dft", "energy_above_hull_meV_per_atom": 0, "magnetic_order": "none"}, "notes_on_the_results": {"notes": ["The values by direction aren't settled, since the mesh of phonons is too coarse for them.", "The conductivity would be 21% higher without four-phonon scattering, and 1% lower in the relaxation-time approximation.", "Our own correction for the longest sound waves, which phono3py's mesh samples poorly, gives 13% of the conductivity.", "Tunnelling isn't calculated again for the mean values without four-phonon scattering, with one isotope of each element and in grains, but is held at 0.15 W/(m K).", "By the fitted force constants, the lowest optical mode at Γ is 33 cm⁻¹, moving the atoms mostly along b, with 41% of its kinetic energy on Sn, 31% on Zr and 28% on S (10% on S2); and the lowest mode of the waves that double the cell, at q = (0, 0, 1/2), is 22 cm⁻¹, moving the atoms mostly along b, with 40% of its kinetic energy on Sn, 30% on Zr and 30% on S (10% on S2). Under 40 cm⁻¹ the fit can be off by tens of cm⁻¹, and can hide a weak instability.", "A separate calculation of its harmonic spectrum, by frozen waves, found no imaginary mode at its own wavevectors."]}, "run_times": {"this_property": ["Drawing of randomly displaced supercells: 2 s on 4 vCPUs (AMD EPYC).", "r²SCAN+rVV10 single point, 74 runs: from 11 s (60 atoms, 5 k-points) to 65 s (100 atoms, 12 k-points) on 16 vCPUs (AMD EPYC), summing to 31 min.", "r²SCAN DFPT permittivity and Born charges with their ground state (20 atoms, 60 k-points, further k-points of its own for the field's response): 95 s on 16 vCPUs (AMD EPYC).", "phono3py and FourPhonon, phonon Boltzmann transport with three-phonon scattering and randomly sampled four-phonon processes, after a fit of force constants to given forces (20 atoms, 225 three-phonon q-points): 3.0 min on 16 vCPUs (AMD EPYC).", "Together these used 9.4 vCPU-hours."]}}